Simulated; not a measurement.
{"formula": "LiVP2O7", "space_group": "P2_1", "property": "refractive index and optical absorption", "method": {"name": "r²SCAN+U by independent particles, moved to HSE06's gap, without excitons, local fields, phonons or spin–orbit coupling", "program": "dft", "known_error": "We have no test on magnets, and in our tests on 54 other crystals with direct gaps over 1.2 eV, it missed the refractive index measured below the gap by 3% on average."}, "notes": ["In a magnet one shift for all transitions is crude, and those within an ion's own shell, which colour many such crystals, are missing.", "The onsets share the error of HSE06's gap. In our tests on seven magnetic oxides of Ti or V, HSE06's gap was 0.9 to 2.2 eV wider than the measured one.", "Coordinates of k are in the reciprocal axes of the conventional cell.", "The remaining notes are on the crystal's structure and ground state.", "In our tests on oxides, the gap in r²SCAN with a U missed measured ones by 0.5 eV on average, and was about as often too wide as too narrow.", "r²SCAN+U can choose the wrong magnetic order, or give one to a crystal that really has none."], "values": {"refractive_index_at_long_wavelengths": 1.66, "electronic_permittivity": 2.75, "refractive_index_at_589_nm": 1.68, "refractive_index_at_589_nm_by_polarisation": {"nearly perpendicular to the ab plane": 1.66, "along b": 1.68, "at 6° from a": 1.71}, "birefringence_at_long_wavelengths": 0.04, "birefringence_at_589_nm": 0.047, "abbe_number": 38, "onset_of_direct_absorption_at_1_per_μm_eV": 3.37, "onset_above_band_gap_eV": 0.06, "onset_of_direct_absorption_at_10_per_μm_eV": 5.25, "direct_absorption_at_589_nm_per_μm": 0, "efficiency_of_an_ideal_solar_cell_0.5_μm_thick_by_direct_absorption_percent": 1.4}, "structure": {"cell": {"a": 4.819, "b": 8.16, "c": 6.989, "beta": 108.83}, "sites": [["Li", "2a", 0.1733, 0, 0.1685], ["V", "2a", 0.2143, 0.359, 0.2275], ["P", "2a", 0.213, 0.0733, 0.5853], ["P", "2a", 0.4025, 0.6798, 0.0244], ["O", "2a", 0.0506, 0.5345, 0.3505], ["O", "2a", 0.1341, 0.1586, 0.3827], ["O", "2a", 0.1885, 0.8229, 0.9809], ["O", "2a", 0.2477, 0.516, 0.0072], ["O", "2a", 0.3898, 0.1819, 0.0999], ["O", "2a", 0.3997, 0.9216, 0.5888], ["O", "2a", 0.4058, 0.2064, 0.7439]], "relaxed_in": "r²SCAN+U (U = 1 eV on V)", "starting_structure": "a calculated one from the Materials Project"}, "ground_state": {"method": "r²SCAN+U", "program": "dft", "energy_above_hull_meV_per_atom": 0, "magnetic_order": "ferromagnetic"}, "notes_on_the_results": {"notes": ["Every transition is moved up by 1.60 eV, which makes the least direct gap 3.37 eV, as in HSE06. The band gap in HSE06 is 3.32 eV, and without phonons nothing is absorbed between the two.", "The transition across r²SCAN+U's least direct gap, at a point near k = (0.33, 0, −0.47), is weak: its Kane energy 2|p|²/m is 0.02 eV, as a mean over polarisations. No transition at that point up to 3.0 eV higher has a mean Kane energy of 1 eV.", "The polarisations' onsets lie close together: their spread, from where one reaches 1 per μm to where all do, is 0.02 eV.", "Up to 10 eV, the mean ε₂, smoothed, has 7 peaks, of which the lowest in energy and the most prominent are 0.35 at 3.5 eV, 0.80 at 5.3 eV, 0.97 at 7.1 eV and 1.8 at 8.7 eV."]}, "run_times": {"this_property": ["HSE06 single point with band energies (22 atoms, 45 k-points, bands at 9 k-points, spin-polarised): 1.9 min on 16 vCPUs (AMD EPYC).", "r²SCAN+U single point with independent-particle optics, 2 runs (22 atoms, 144 k-points, spin-polarised): 77 s (1 k-point for the optics, 41 empty bands) and 15 min (70 empty bands) on 16 vCPUs (AMD EPYC).", "Together these used 4.9 vCPU-hours."]}}